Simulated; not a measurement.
{"formula": "CsAgMnBr4", "space_group": "P2_1/m", "property": "magnetocrystalline anisotropy and orbital moments", "method": {"name": "r²SCAN with spin–orbit coupling, in the projected form, by second variation", "program": "dft", "known_error": "On insulators with first-row d³ or high-spin d⁵ ions in our tests, it missed the measured anisotropy by up to 0.35 meV per magnetic atom. On eight of those in the DFT code, second variation missed by up to 0.13 meV, which was half of that crystal's measured value, and gave the wrong sign for one with a tiny anisotropy. r²SCAN has no unique form for spins that can tilt. On 60 random magnets with small cells, in the DFT code but with older PAW data and coarser k-meshes, the spin–orbit part in its multicollinear form, which we trust less, differed from the projected form's by a median of 21%, and had the other sign for 6. In the projected form, second variation came within 10% of self-consistent runs for 56 of the 58 of those that had both."}, "notes": ["These values belong to the calculated collinear order, which may well not be the real one, and another order would have others.", "The anisotropy is for 0 K, and includes the dipolar energy. We haven't tested the orbital moments against measurements.", "An element's sites are numbered as they come in the structure.", "The remaining notes are on the crystal's structure and ground state.", "In our tests on five chlorides and bromides, the gap in r²SCAN with a U was up to 1.5 eV too narrow.", "r²SCAN+U+rVV10 can choose the wrong magnetic order, or give one to a crystal that really has none."], "caution": "Some of these results are doubtful; see the notes after them.", "values": {"anisotropy_constant_MJ_per_m3": 0.051, "anisotropy_energy_meV_per_magnetic_atom": 0.072, "easy_axis": "b", "hard_axis": "[0.96 0 1]", "direction_is_clear_of_the_known_error": false, "orbital_moments_μB": {"spins along b": {"Mn": 0.015}, "spins along [1 0 −0.19]": {"Mn": 0.013}}}, "structure": {"cell": {"a": 6.401, "b": 7.516, "c": 10.102, "beta": 112.03}, "sites": [["Cs", "2e", 0.1718, 0.25, 0.4193], ["Ag", "2e", 0.3605, 0.25, 0.9837], ["Mn", "2e", 0.677, 0.25, 0.8146], ["Br", "2e", 0.7823, 0.25, 0.6009], ["Br", "2e", 0.993, 0.25, 0.049], ["Br", "4f", 0.4005, -0.0032, 0.7873]], "relaxed_in": "r²SCAN+U+rVV10 (U = 1.7 eV on Mn)", "starting_structure": "a calculated one from the Alexandria database"}, "ground_state": {"method": "r²SCAN+U+rVV10", "program": "dft", "energy_above_hull_meV_per_atom": 66, "magnetic_order": "antiferromagnetic"}, "notes_on_the_results": {"notes": ["In the calculated order, spins are opposed in all of the Mn–Mn pairs at 5.80 Å and in all at 6.30 Å. The real crystal's pattern can be another.", "Spin–orbit coupling is added to the collinear state by second variation. In r²SCAN the spin moments within atomic spheres are Mn ±4.32, Br1 ±0.04, Br2 ±0.03, Br3 ±0.04 μB. This calculation leaves out the U, so its moments and gap differ from the ground state's. Without spin–orbit coupling, and on a rough k-mesh, the gap is about 3.1 eV.", "The easiest direction comes out as b. Spins along [1 0 −0.19] cost 0.072 meV per magnetic atom more, and along [0.96 0 1], the hardest, 0.150. The barrier between the first two is K = 0.051 MJ/m³. In our tests on insulators semilocal functionals have missed by as much as this K, so which direction is easiest is in some doubt.", "In meV per magnetic atom, the energy along [1 0 −0.19] less that along b is made of +0.082 from spin–orbit coupling in second variation and −0.011 from the dipolar fields between the atoms (without a sample's shape). Half the change in each element's spin–orbit energy is Cs +0.000, Ag −0.002, Mn +0.059, Br +0.024. That splits what two elements cause together equally between them, and would add up to the first part if second order were exact.", "Orbital moments are means over a site's atoms, projected on orthogonalised (Löwdin) atomic orbitals, in second variation, and positive where parallel to the atom's spin.", "The dipolar part is summed over the spin density of the run without spin–orbit coupling. It leaves out each atom's field on itself, taking an atom to be all the points that lie nearest to it. With touching spheres as the atoms, it would be −0.008 meV per magnetic atom, in place of −0.011.", "In its projected form, r²SCAN sees the spin density only along the direction that is being tested, so a tilt of the spins away from that direction has no exchange field.", "The finest k-mesh has 192 points, with a smearing of 0.05 eV. The directions are compared by their free energies at that smearing. The PAW data and the cutoff, of 528 eV, are the defaults of the DFT code."]}, "run_times": {"this_property": ["r²SCAN single point (14 atoms, 24 k-points, spin-polarised): 34 s on 4 vCPUs (Intel Xeon).", "NumPy and SciPy, dipolar sum over the spin density: 18 s on 4 vCPUs (Intel Xeon).", "r²SCAN single point with force-theorem magnetic anisotropy, continued from the converged state, 2 runs (14 atoms, 24 k-points, spin-polarised): 82 s and 3.9 min (192-point k-mesh for the non-self-consistent bands) on 4 vCPUs (Intel Xeon).", "Together these used 25 vCPU-minutes."]}}